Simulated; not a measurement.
{"formula": "EuDy2S4", "space_group": "Pnma", "property": "electric field gradients and quadrupole couplings", "method": {"name": "r²SCAN", "program": "our DFT code", "known_error": "In our tests on 74 crystals, none a known magnet or with a U, 83 quadrupole couplings lay typically 10% from the measured ones, but small ones can be far off, and in four salts with nearly degenerate d orbitals Fe's Mössbauer splittings were mostly 1.6 to 3 times too large."}, "notes": ["The gradients are for atoms at rest. Vzz is the tensor's principal value of largest size. A coupling is the size of eQVzz/h, for the isotope's tabulated quadrupole moment Q (Stone, IAEA, INDC(NDS)-0833, 2021). A site's number counts its element's sites in the structure's order.", "Spin–orbit coupling is left out, which can move the gradients at and beside Eu. In our tests it moved some heavy elements' by next to nothing, and Bi's in Bi₂Se₃ by over half.", "We haven't compared a gradient at Eu with measurement, so the known error doesn't cover it.", "The gradients are those of the magnetic state, whose order, uneven filling of the orbitals or slight distortion can give a site a gradient or an asymmetry that the structure's symmetry forbids. Where it makes a site's atoms differ, the largest is given. An NQR line leaves out the hyperfine field of that order, which would split it.", "Any hyperfine field from the 4f moments of Dy is left out.", "The remaining notes are on the crystal's structure and ground state.", "Dy is calculated as trivalent, with its 4f electrons held in the core, so their moment and levels are left out. Its PAW file is pslibrary's, regenerated with an added f projector that was set by agreement with VASP.", "r²SCAN can make the volume of a compound of divalent Eu 5% too small.", "r²SCAN puts europium's filled 4f states too high, so the real gap may be much wider than r²SCAN's.", "r²SCAN can choose the wrong magnetic order, or give one to a crystal that really has none."], "caution": "Some of these results are doubtful; see the notes after them.", "values": {"sites": {"Eu": {"Vzz_1e21_V_per_m2": -2.12, "asymmetry": 0.4, "isotope": "151Eu", "quadrupole_coupling_size_MHz": 46.3, "highest_NQR_line_MHz": 13.5}, "Dy1": {"Vzz_1e21_V_per_m2": null}, "Dy2": {"Vzz_1e21_V_per_m2": null}, "S1": {"Vzz_1e21_V_per_m2": -2.18, "asymmetry": 0.57, "Vzz_axis": "at 28° to its shortest bond (to Dy)", "isotope": "33S", "quadrupole_coupling_size_MHz": 3.66, "highest_NQR_line_MHz": 1.93}, "S2": {"Vzz_1e21_V_per_m2": -2.09, "asymmetry": 0.15, "Vzz_axis": "towards a neighbouring Dy", "isotope": "33S", "quadrupole_coupling_size_MHz": 3.51, "highest_NQR_line_MHz": 1.76}, "S3": {"Vzz_1e21_V_per_m2": -1.25, "asymmetry": 0.1, "Vzz_axis": "towards a neighbouring Dy", "isotope": "33S", "quadrupole_coupling_size_MHz": 2.1, "highest_NQR_line_MHz": 1.05}, "S4": {"Vzz_1e21_V_per_m2": -2.63, "asymmetry": 0.78, "Vzz_axis": "along b", "isotope": "33S", "quadrupole_coupling_size_MHz": 4.41, "highest_NQR_line_MHz": 2.42}}}, "structure": {"cell": {"a": 11.885, "b": 3.965, "c": 14.248}, "sites": [["Eu", "4c", 0.2432, 0.25, 0.1617], ["Dy", "4c", 0.0693, 0.25, 0.3896], ["Dy", "4c", 0.0813, 0.25, 0.8994], ["S", "4c", 0.0869, 0.25, 0.5797], ["S", "4c", 0.2919, 0.25, 0.8212], ["S", "4c", 0.3673, 0.25, 0.5281], ["S", "4c", 0.478, 0.25, 0.2843]], "relaxed_in": "r²SCAN", "starting_structure": "a calculated one from the Materials Project"}, "ground_state": {"method": "r²SCAN", "program": "our DFT code", "energy_above_hull_meV_per_atom": 0, "magnetic_order_without_the_4f_moments_of_Dy": "antiferromagnetic", "kind_of_order_is_decided_in_this_method": false}, "notes_on_the_results": {"notes": ["In 10²¹ V/m², Vzz comes out as +7.59 (asymmetry 0.99) at Dy1 and −2.15 (asymmetry 0.97) at Dy2. That isn't given as a value, since the 4f electrons are frozen as a round shell, which leaves out their own gradient.", "By Löwdin's projections, S1's p orbital along the axis of Vzz holds 1.62 electrons, and the two across it 1.58 each on average; S2's p orbital along the axis of Vzz holds 1.62 electrons, and the two across it 1.60 each on average; S4's p orbital along the axis of Vzz holds 1.63 electrons, and the two across it 1.58 each on average. These counts move charge from anions to cations, so they compare only between sites with like neighbours, and to about 0.03 electron. In our tests an imbalance of under 0.2 electron followed the gradient poorly.", "Where the asymmetry is near 1, Vzz's sign and axis say little.", "The remaining notes are on the crystal's structure and ground state.", "Learned potentials relaxed some other structures of this formula and put them higher, and DFT didn't calculate them, so one may still be lower.", "The magnetic order is undecided, since the lowest states are too close to rank with confidence."]}, "run_times": {"this_property": ["Our DFT code, r²SCAN single point with electric field gradients (28 atoms, 56 k-points, spin-polarised): 92 s on 16 vCPUs (AMD EPYC).", "Our DFT code, r²SCAN single point (28 atoms, 56 k-points, spin-polarised): 2.0 min on 16 vCPUs (AMD EPYC).", "Together these used 56 vCPU-minutes."]}}